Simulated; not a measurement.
{"formula": "Mn3CoP4", "space_group": "Pm", "property": "magnetic ground state among collinear orders", "method": {"name": "r²SCAN", "program": "dft", "known_error": "On metals of V to Ni other than oxides and halides in our tests, it told rightly whether a magnet has a net moment or is an antiferromagnet in 82 of 96, made strong magnets' net moments 14% too large on average, and gave moments to 13 of 22 that have no magnetic order. Its competing phases and elements may have used any of our builds. Put on one zero, their energies agreed within 0.13 meV per atom in nine of ten, but about one magnetic run in fifty ended in another state."}, "notes": ["The moments are spins alone, and a site's is that within a sphere whose radius is about 0.4 of its atom's shortest bond.", "A label such as Mn1 counts that element's sites, in the structure's order.", "r²SCAN puts the magnetic metals Cr, Fe and Co too low in energy beside many of their compounds, so one that has been made can seem unstable, most of all where that element is among its competing phases.", "Plain r²SCAN's moments in the antiferromagnetic metals that we tested were about right where the measured ones are large, but 1 to 2 μB too high where those are about 2 μB or less. Plain r²SCAN also gives moments, small or large, to many metals that have no magnetic order."], "caution": "Some of these results are doubtful; see the notes after them.", "structure": {"cell": {"a": 5.173, "b": 3.235, "c": 5.778, "beta": 90.59}, "sites": [["Mn", "1a", 0, 0, 0], ["Mn", "1a", 0.4899, 0, 0.9027], ["Mn", "1b", 0.0003, 0.5, 0.3937], ["Co", "1b", 0.501, 0.5, 0.5022], ["P", "1a", 0.3122, 0, 0.2837], ["P", "1a", 0.7993, 0, 0.6231], ["P", "1b", 0.1883, 0.5, 0.7672], ["P", "1b", 0.6842, 0.5, 0.1345]], "relaxed_in": "r²SCAN", "starting_structure": "a calculated one from the Materials Project"}, "values": {"magnetic_order": "antiferromagnetic", "kind_of_order_is_decided_in_this_method": true, "net_moment_μB_per_formula_unit": 0.0, "site_moments_μB": {"Mn1": [2.36, -2.36], "Mn2": [2.06, -2.06], "Mn3": [1.94, -1.94], "Co": [0.21, -0.21], "P1": [0.08, -0.08], "P2": [0.03, -0.03], "P3": [0.04, -0.04]}, "list_of_orders": [{"order": "spins opposed in none of the Mn1–Mn2 pairs at 2.61 Å, none of the Mn1–Mn3 pairs at 2.78 Å, all at 3.85 Å, none of the Mn2–Mn3 pairs at 4.10 Å and none at 4.13 Å", "energy_meV_per_magnetic_atom": -19.0}, {"order": "the ground state's order (spins opposed in half of the Mn1–Mn2 pairs at 2.61 Å, none of the Mn1–Mn3 pairs at 2.78 Å, all at 3.85 Å, none of the Mn2–Mn3 pairs at 4.10 Å and all at 4.13 Å)", "energy_meV_per_magnetic_atom": -10.7}, {"order": "spins opposed in half of the Mn1–Mn2 pairs at 2.61 Å, none of the Mn1–Mn3 pairs at 2.78 Å, all at 3.85 Å, all of the Mn2–Mn3 pairs at 4.10 Å and none at 4.13 Å", "energy_meV_per_magnetic_atom": -2.9}, {"order": "parallel spins on Mn1, Mn2 and Mn3 with Co opposed (1.1 to 2.0 μB on Mn)", "energy_meV_per_magnetic_atom": 0}, {"order": "spins opposed in all of the Mn1–Mn2 pairs at 2.61 Å, none of the Mn1–Mn3 pairs at 2.78 Å, all at 3.85 Å, all of the Mn2–Mn3 pairs at 4.10 Å and all at 4.13 Å", "energy_meV_per_magnetic_atom": 57}]}, "ground_state": {"method": "r²SCAN", "program": "dft", "energy_above_hull_meV_per_atom": 25}, "notes_on_the_results": {"notes": ["By their coarse meshes of k-points, the list's energies can be several meV off.", "Spins are parallel out to 2.60 Å, and opposed in all of the Mn1–Mn2 pairs at 2.69 Å and in none of the Mn1–Mn3 pairs at 2.79 Å. The spins form (101) layers 1.5 to 2.3 Å apart, two up and two down.", "This is the lowest state found from 44 collinear starts. The list's distances and energies, per Mn, are from rougher runs with fewer k-points, on the structure relaxed from parallel spins. With the two compared states relaxed and with the full k-points, this state lies 29 meV per Mn below the state whose large Mn spins are parallel. The order that is lowest in the list ends 9.4 meV per Mn above this one. The list leaves out further states, from +5.2 up.", "This order ends lower than in the list, after a relaxation that strains the crystal by up to 1.3% and shifts atoms by up to 0.05 Å."]}}